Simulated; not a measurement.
{"formula": "PdAg6Au12", "space_group": "R-3", "property": "relaxed structure and formation energy", "method": {"name": "r²SCAN", "program": "dft", "known_error": "On alloys and other crystals with few anions or none in our tests, it missed measured formation enthalpies by 0.05 eV per atom and volumes by 1.5% on average. Its competing phases and elements may have used any of our builds. Put on one zero, their energies agreed within 0.13 meV per atom in nine of ten, but about one magnetic run in fifty ended in another state."}, "notes": ["A learned potential took the relaxation's first steps, and DFT finished it. No distortion of lower symmetry was looked for, except any that an order of spins or orbitals brings, so the crystal may be unstable against one.", "The values with spin–orbit coupling rest on a further run, with no atom moved. All the others leave it out.", "The hull is built from a list of measured and predicted phases of these elements, in the same method. Most of those were relaxed by a learned potential and then loosely by DFT, which in a few left the potential's cell as it was.", "In our tests the cohesive energies of 22 transition metals missed by 0.4 eV per atom on average, and a compound carries its elements' errors in proportion.", "The states at the Fermi level are averaged over about 0.1 eV.", "A label such as Au1 counts that element's sites, in the structure's order.", "The formation energy is relative to fcc Pd (ferromagnetic in r²SCAN, unlike the real metal; the moments lower that metal by about 10 meV per Pd atom), fcc Ag and fcc Au.", "Our list of phases has no other structure of this formula, so none was compared."], "values": {"formation_energy_eV_per_atom": -0.062, "energy_above_hull_meV_per_atom": 16, "cohesive_energy_eV_per_atom": 3.35, "band_gap_eV": 0.0, "states_at_fermi_level_per_eV_per_atom": 0.28, "unenhanced_sommerfeld_coefficient_mJ_per_K2_per_mol_of_atoms": 0.67, "density_g_per_cm3": 15.76, "volume_Å3_per_atom": 17.29, "magnetic_order": "none", "formation_energy_with_spin_orbit_eV_per_atom": -0.06, "band_gap_with_spin_orbit_eV": 0.0, "states_at_fermi_level_with_spin_orbit_per_eV_per_atom": 0.29, "dimensions_of_bonding": 3, "is_polar": false, "nearest_neighbours_Å": {"Au–Au": 2.87, "Pd–Au": 2.87, "Ag–Ag": 2.88}, "neighbours": {"Pd": "6 Au at 2.87 Å and 6 Ag at 2.90 Å [cuboctahedron]", "Ag": "4 Ag (2 at 2.88 and 2 at 2.90 Å), 7 Au at 2.89 to 2.94 Å and 1 Pd at 2.90 Å [cuboctahedron]", "Au1": "8 Au at 2.87 to 2.94 Å and 4 Ag at 2.89 to 2.93 Å [cuboctahedron]", "Au2": "1 Pd at 2.87 Å, 8 Au at 2.87 to 2.96 Å and 3 Ag (1 at 2.89, 1 at 2.91 and 1 at 2.94 Å) [cuboctahedron]"}, "lowest_mixture_of_other_formulas": [{"formula": "PdAg4Au7", "space_group": "P-1", "share_of_atoms": 0.632, "formation_energy_eV_per_atom": -0.087, "structure_is_from": "Alexandria"}, {"formula": "AgAu3", "space_group": "Pm-3m", "share_of_atoms": 0.281, "formation_energy_eV_per_atom": -0.06, "structure_is_from": "the Materials Project"}, {"formula": "Ag2Au3", "space_group": "P4/m", "share_of_atoms": 0.088, "formation_energy_eV_per_atom": -0.071, "structure_is_from": "OQMD"}], "energy_above_that_mixture_meV_per_atom": 16}, "structure": {"cell": {"a": 12.624, "c": 7.141}, "sites": [["Pd", "3a", 0, 0, 0], ["Ag", "18f", 0.0177, 0.1395, 0.6662], ["Au", "18f", 0.0346, 0.2802, 0.3305], ["Au", "18f", 0.0728, 0.5613, 0.6687]], "relaxed_in": "r²SCAN", "before_relaxation": {"source": "a calculated one from the Alexandria database", "space_group": "R-3", "cell": {"a": 12.775, "c": 7.191}, "sites": [["Pd", "3a", 0, 0, 0], ["Ag", "18f", 0.0176, 0.1396, 0.6666], ["Au", "18f", 0.0347, 0.2804, 0.331], ["Au", "18f", 0.0726, 0.5612, 0.6683]]}}, "notes_on_the_results": {"notes": ["No lower state came from starting with parallel spins."]}, "run_times": {"relaxation_and_ground_state": ["The learned potential PET-MAD, first guess at the structure, which DFT may not use (19 atoms): 18 s on 4 vCPUs (AMD EPYC).", "r²SCAN single point (19 atoms, 28 k-points, spin-polarised): 27 s on 4 vCPUs (Intel Xeon).", "r²SCAN single point, 4 runs (19 atoms): from 16 s (5×5×5 k-mesh, spin-polarised, light settings) to 27 s (256 k-points) on 16 vCPUs (Intel Xeon), summing to 76 s.", "r²SCAN relaxation, 2 runs (19 atoms): 25 s (108 k-points, 6 steps) and 41 s (256 k-points, 4 steps) on 16 vCPUs (Intel Xeon).", "r²SCAN single point with band energies (19 atoms, 175 k-points, bands at 149 k-points): 60 s on 16 vCPUs (Intel Xeon).", "r²SCAN single point with density of states (19 atoms, 4×4×4 k-mesh, 8×8×8 k-mesh for the density of states): 25 s on 16 vCPUs (Intel Xeon).", "r²SCAN+SOC single point with density of states (19 atoms, 4×4×4 k-mesh, 8×8×8 k-mesh for the density of states): 1.9 min on 16 vCPUs (Intel Xeon).", "Together these used 94 vCPU-minutes."]}}